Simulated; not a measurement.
{"series": "on hydroxylated α-Al₂O₃(0001), with 15.3 bridging OH per nm²: first GaL₃ binds at O–H and loses L as HL; and in this step H₂O replaces the grafted group's L with OH, releasing HL", "what_changes": "the ligand L", "about": "These values are gathered from the members' own records, and the series may have further members that aren't given here. A pair of members is compared in the methods that have both. The methods disagree on it if two put it in opposite orders, each by more than any stated margin, and it's otherwise too close to tell if one is within that margin. Signs are counted likewise. A percentage is null where the mean size is within the margin. Agreement between methods doesn't show that they're right.", "quantities": [{"quantity": "the barrier from the lowest earlier minimum on the surface to the saddle, in eV", "methods_and_checks": ["Plane-wave PAW DFT on slabs in VASP 6.6.1, with no zero-point terms. A learned potential proposed the structures, r²SCAN+rVV10 converged them, and any other method is a single point on those. This sort of step missed our check against measurements. Against 4 measured apparent activation energies, of silanes with silica's OH and of water with Al–CH₃, with zero-point terms added, r²SCAN+rVV10 was off by 0.27 eV on average (31% of their mean size), and too low in 2. On the same structures the error was 0.26 eV (30%) in HSE06-D3(BJ), 0.28 eV (33%) in rev-vdW-DF2, 0.48 eV (56%) in RPBE. Of 5 differences over 0.3 eV between those cases, r²SCAN+rVV10 had the right sign in 3, and was off by 0.45 eV (55%) on average. One reference was measured in supercritical CO₂, and one is our slope through two measured rates. No barrier of a metal precursor, or on a nitride, was checked. As a rough test of energies, one molecule's ligand exchanges in r²SCAN+rVV10 released this share of a whole cycle's measured heat, which includes the film's condensation: 72% for Al₂O₃. These checks, and any counts of repeated searches, are from calculations in our DFT code, another code. On our DFT code's structures for 81 cases, VASP's barriers and energies differed from that code's by a mean 0.016 eV in r²SCAN+rVV10 (1.4% of their mean size), by 0.009 eV or less in HSE06-D3(BJ) and RPBE (under 1%), and by 0.031 eV in rev-vdW-DF2 (3%). In the 38 quickest of 64 cases that were repeated whole, r²SCAN+rVV10's values differed by a median 0.013 eV (1%). But three of those searches ended with another path or site, and had values up to fourfold, or 1.5 eV, apart. RPBE has no dispersion term, so can put a state that dispersion binds, as it does a large adsorbed molecule, far too high. The methods' agreement is therefore also counted without it."], "members": [{"member": "Et", "r²SCAN+rVV10": 1.1, "HSE06-D3(BJ)": 1.14, "rev-vdW-DF2": 1.05, "RPBE": 0.95}, {"member": "Me", "r²SCAN+rVV10": 1.14, "HSE06-D3(BJ)": 1.18, "rev-vdW-DF2": 1.1, "RPBE": 1.09}], "agreement": {"margin": 0.03, "all methods but RPBE": {"on_each_member's_sign": {"agree": 2, "disagree": 0}, "on_each_pair's_order": {"agree": 1, "disagree": 0}}, "all methods": {"on_each_member's_sign": {"agree": 2, "disagree": 0}, "on_each_pair's_order": {"agree": 1, "disagree": 0}}, "HSE06-D3(BJ) against r²SCAN+rVV10": {"on_each_member's_sign": {"agree": 2, "disagree": 0}, "on_each_pair's_order": {"agree": 1, "disagree": 0}, "mean_difference": 0.04, "mean_absolute_difference_as_percent_of_the_mean_size": 3.6, "mean_absolute_difference_in_changes_between_members_as_percent_of_their_mean_size": 0.0}, "rev-vdW-DF2 against r²SCAN+rVV10": {"on_each_member's_sign": {"agree": 2, "disagree": 0}, "on_each_pair's_order": {"agree": 1, "disagree": 0}, "mean_difference": -0.045, "mean_absolute_difference_as_percent_of_the_mean_size": 4.0, "mean_absolute_difference_in_changes_between_members_as_percent_of_their_mean_size": 25.0}, "RPBE against r²SCAN+rVV10": {"on_each_member's_sign": {"agree": 2, "disagree": 0}, "on_each_pair's_order": {"agree": 1, "disagree": 0}, "mean_difference": -0.1, "mean_absolute_difference_as_percent_of_the_mean_size": 8.9, "mean_absolute_difference_in_changes_between_members_as_percent_of_their_mean_size": 250.0}}}, {"quantity": "the largest rise on the whole way from the reactants to the products, any desorption included, in eV", "methods_and_checks": ["Plane-wave PAW DFT on slabs in VASP 6.6.1, with no zero-point terms. A learned potential proposed the structures, r²SCAN+rVV10 converged them, and any other method is a single point on those. This sort of step missed our check against measurements. Against 4 measured apparent activation energies, of silanes with silica's OH and of water with Al–CH₃, with zero-point terms added, r²SCAN+rVV10 was off by 0.27 eV on average (31% of their mean size), and too low in 2. On the same structures the error was 0.26 eV (30%) in HSE06-D3(BJ), 0.28 eV (33%) in rev-vdW-DF2, 0.48 eV (56%) in RPBE. Of 5 differences over 0.3 eV between those cases, r²SCAN+rVV10 had the right sign in 3, and was off by 0.45 eV (55%) on average. One reference was measured in supercritical CO₂, and one is our slope through two measured rates. No barrier of a metal precursor, or on a nitride, was checked. As a rough test of energies, one molecule's ligand exchanges in r²SCAN+rVV10 released this share of a whole cycle's measured heat, which includes the film's condensation: 72% for Al₂O₃. These checks, and any counts of repeated searches, are from calculations in our DFT code, another code. On our DFT code's structures for 81 cases, VASP's barriers and energies differed from that code's by a mean 0.016 eV in r²SCAN+rVV10 (1.4% of their mean size), by 0.009 eV or less in HSE06-D3(BJ) and RPBE (under 1%), and by 0.031 eV in rev-vdW-DF2 (3%). In the 38 quickest of 64 cases that were repeated whole, r²SCAN+rVV10's values differed by a median 0.013 eV (1%). But three of those searches ended with another path or site, and had values up to fourfold, or 1.5 eV, apart. RPBE has no dispersion term, so can put a state that dispersion binds, as it does a large adsorbed molecule, far too high. The methods' agreement is therefore also counted without it."], "members": [{"member": "Et", "r²SCAN+rVV10": 1.1, "HSE06-D3(BJ)": 1.14, "rev-vdW-DF2": 1.05, "RPBE": 0.95}, {"member": "Me", "r²SCAN+rVV10": 1.14, "HSE06-D3(BJ)": 1.18, "rev-vdW-DF2": 1.1, "RPBE": 1.09}], "agreement": {"margin": 0.03, "all methods but RPBE": {"on_each_member's_sign": {"agree": 2, "disagree": 0}, "on_each_pair's_order": {"agree": 1, "disagree": 0}}, "all methods": {"on_each_member's_sign": {"agree": 2, "disagree": 0}, "on_each_pair's_order": {"agree": 1, "disagree": 0}}, "HSE06-D3(BJ) against r²SCAN+rVV10": {"on_each_member's_sign": {"agree": 2, "disagree": 0}, "on_each_pair's_order": {"agree": 1, "disagree": 0}, "mean_difference": 0.04, "mean_absolute_difference_as_percent_of_the_mean_size": 3.6, "mean_absolute_difference_in_changes_between_members_as_percent_of_their_mean_size": 0.0}, "rev-vdW-DF2 against r²SCAN+rVV10": {"on_each_member's_sign": {"agree": 2, "disagree": 0}, "on_each_pair's_order": {"agree": 1, "disagree": 0}, "mean_difference": -0.045, "mean_absolute_difference_as_percent_of_the_mean_size": 4.0, "mean_absolute_difference_in_changes_between_members_as_percent_of_their_mean_size": 25.0}, "RPBE against r²SCAN+rVV10": {"on_each_member's_sign": {"agree": 2, "disagree": 0}, "on_each_pair's_order": {"agree": 1, "disagree": 0}, "mean_difference": -0.1, "mean_absolute_difference_as_percent_of_the_mean_size": 8.9, "mean_absolute_difference_in_changes_between_members_as_percent_of_their_mean_size": 250.0}}}, {"quantity": "the saddle's energy from the gas, in eV", "methods_and_checks": ["Plane-wave PAW DFT on slabs in VASP 6.6.1, with no zero-point terms. A learned potential proposed the structures, r²SCAN+rVV10 converged them, and any other method is a single point on those. This sort of step missed our check against measurements. Against 4 measured apparent activation energies, of silanes with silica's OH and of water with Al–CH₃, with zero-point terms added, r²SCAN+rVV10 was off by 0.27 eV on average (31% of their mean size), and too low in 2. On the same structures the error was 0.26 eV (30%) in HSE06-D3(BJ), 0.28 eV (33%) in rev-vdW-DF2, 0.48 eV (56%) in RPBE. Of 5 differences over 0.3 eV between those cases, r²SCAN+rVV10 had the right sign in 3, and was off by 0.45 eV (55%) on average. One reference was measured in supercritical CO₂, and one is our slope through two measured rates. No barrier of a metal precursor, or on a nitride, was checked. As a rough test of energies, one molecule's ligand exchanges in r²SCAN+rVV10 released this share of a whole cycle's measured heat, which includes the film's condensation: 72% for Al₂O₃. These checks, and any counts of repeated searches, are from calculations in our DFT code, another code. On our DFT code's structures for 81 cases, VASP's barriers and energies differed from that code's by a mean 0.016 eV in r²SCAN+rVV10 (1.4% of their mean size), by 0.009 eV or less in HSE06-D3(BJ) and RPBE (under 1%), and by 0.031 eV in rev-vdW-DF2 (3%). In the 38 quickest of 64 cases that were repeated whole, r²SCAN+rVV10's values differed by a median 0.013 eV (1%). But three of those searches ended with another path or site, and had values up to fourfold, or 1.5 eV, apart. RPBE has no dispersion term, so can put a state that dispersion binds, as it does a large adsorbed molecule, far too high. The methods' agreement is therefore also counted without it."], "members": [{"member": "Et", "r²SCAN+rVV10": 0.37, "HSE06-D3(BJ)": 0.55, "rev-vdW-DF2": 0.41, "RPBE": 0.75}, {"member": "Me", "r²SCAN+rVV10": 0.36, "HSE06-D3(BJ)": 0.52, "rev-vdW-DF2": 0.42, "RPBE": 0.85}], "agreement": {"margin": 0.03, "all methods but RPBE": {"on_each_member's_sign": {"agree": 2, "disagree": 0}, "on_each_pair's_order": {"agree": 0, "disagree": 0, "too_close_to_tell": 1}}, "all methods": {"on_each_member's_sign": {"agree": 2, "disagree": 0}, "on_each_pair's_order": {"agree": 0, "disagree": 0, "too_close_to_tell": 1}}, "HSE06-D3(BJ) against r²SCAN+rVV10": {"on_each_member's_sign": {"agree": 2, "disagree": 0}, "on_each_pair's_order": {"agree": 0, "disagree": 0, "too_close_to_tell": 1}, "mean_difference": 0.17, "mean_absolute_difference_as_percent_of_the_mean_size": 46.6, "mean_absolute_difference_in_changes_between_members_as_percent_of_their_mean_size": null}, "rev-vdW-DF2 against r²SCAN+rVV10": {"on_each_member's_sign": {"agree": 2, "disagree": 0}, "on_each_pair's_order": {"agree": 0, "disagree": 0, "too_close_to_tell": 1}, "mean_difference": 0.05, "mean_absolute_difference_as_percent_of_the_mean_size": 13.7, "mean_absolute_difference_in_changes_between_members_as_percent_of_their_mean_size": null}, "RPBE against r²SCAN+rVV10": {"on_each_member's_sign": {"agree": 2, "disagree": 0}, "on_each_pair's_order": {"agree": 0, "disagree": 0, "too_close_to_tell": 1}, "mean_difference": 0.435, "mean_absolute_difference_as_percent_of_the_mean_size": 119.2, "mean_absolute_difference_in_changes_between_members_as_percent_of_their_mean_size": null}}}, {"quantity": "the adsorption energy, in eV", "methods_and_checks": ["Plane-wave PAW DFT on slabs in VASP 6.6.1, with no zero-point terms. A learned potential proposed the structures, r²SCAN+rVV10 converged them, and any other method is a single point on those. This sort of step missed our check against measurements. Against 4 measured apparent activation energies, of silanes with silica's OH and of water with Al–CH₃, with zero-point terms added, r²SCAN+rVV10 was off by 0.27 eV on average (31% of their mean size), and too low in 2. On the same structures the error was 0.26 eV (30%) in HSE06-D3(BJ), 0.28 eV (33%) in rev-vdW-DF2, 0.48 eV (56%) in RPBE. Of 5 differences over 0.3 eV between those cases, r²SCAN+rVV10 had the right sign in 3, and was off by 0.45 eV (55%) on average. One reference was measured in supercritical CO₂, and one is our slope through two measured rates. No barrier of a metal precursor, or on a nitride, was checked. As a rough test of energies, one molecule's ligand exchanges in r²SCAN+rVV10 released this share of a whole cycle's measured heat, which includes the film's condensation: 72% for Al₂O₃. These checks, and any counts of repeated searches, are from calculations in our DFT code, another code. On our DFT code's structures for 81 cases, VASP's barriers and energies differed from that code's by a mean 0.016 eV in r²SCAN+rVV10 (1.4% of their mean size), by 0.009 eV or less in HSE06-D3(BJ) and RPBE (under 1%), and by 0.031 eV in rev-vdW-DF2 (3%). In the 38 quickest of 64 cases that were repeated whole, r²SCAN+rVV10's values differed by a median 0.013 eV (1%). But three of those searches ended with another path or site, and had values up to fourfold, or 1.5 eV, apart. RPBE has no dispersion term, so can put a state that dispersion binds, as it does a large adsorbed molecule, far too high. The methods' agreement is therefore also counted without it."], "members": [{"member": "Et", "note": "In its adsorbed state a bond of the surface's own has already changed.", "r²SCAN+rVV10": -0.74, "HSE06-D3(BJ)": -0.59, "rev-vdW-DF2": -0.64, "RPBE": -0.2}, {"member": "Me", "note": "In its adsorbed state a bond of the surface's own has already changed.", "r²SCAN+rVV10": -0.78, "HSE06-D3(BJ)": -0.66, "rev-vdW-DF2": -0.68, "RPBE": -0.24}], "agreement": {"margin": 0.03, "all methods but RPBE": {"on_each_member's_sign": {"agree": 2, "disagree": 0}, "on_each_pair's_order": {"agree": 1, "disagree": 0}}, "all methods": {"on_each_member's_sign": {"agree": 2, "disagree": 0}, "on_each_pair's_order": {"agree": 1, "disagree": 0}}, "HSE06-D3(BJ) against r²SCAN+rVV10": {"on_each_member's_sign": {"agree": 2, "disagree": 0}, "on_each_pair's_order": {"agree": 1, "disagree": 0}, "mean_difference": 0.135, "mean_absolute_difference_as_percent_of_the_mean_size": 17.8, "mean_absolute_difference_in_changes_between_members_as_percent_of_their_mean_size": 75.0}, "rev-vdW-DF2 against r²SCAN+rVV10": {"on_each_member's_sign": {"agree": 2, "disagree": 0}, "on_each_pair's_order": {"agree": 1, "disagree": 0}, "mean_difference": 0.1, "mean_absolute_difference_as_percent_of_the_mean_size": 13.2, "mean_absolute_difference_in_changes_between_members_as_percent_of_their_mean_size": 0.0}, "RPBE against r²SCAN+rVV10": {"on_each_member's_sign": {"agree": 2, "disagree": 0}, "on_each_pair's_order": {"agree": 1, "disagree": 0}, "mean_difference": 0.54, "mean_absolute_difference_as_percent_of_the_mean_size": 71.1, "mean_absolute_difference_in_changes_between_members_as_percent_of_their_mean_size": 0.0}}}, {"quantity": "the reaction energy, in eV", "methods_and_checks": ["Plane-wave PAW DFT on slabs in VASP 6.6.1, with no zero-point terms. A learned potential proposed the structures, r²SCAN+rVV10 converged them, and any other method is a single point on those. This sort of step missed our check against measurements. Against 4 measured apparent activation energies, of silanes with silica's OH and of water with Al–CH₃, with zero-point terms added, r²SCAN+rVV10 was off by 0.27 eV on average (31% of their mean size), and too low in 2. On the same structures the error was 0.26 eV (30%) in HSE06-D3(BJ), 0.28 eV (33%) in rev-vdW-DF2, 0.48 eV (56%) in RPBE. Of 5 differences over 0.3 eV between those cases, r²SCAN+rVV10 had the right sign in 3, and was off by 0.45 eV (55%) on average. One reference was measured in supercritical CO₂, and one is our slope through two measured rates. No barrier of a metal precursor, or on a nitride, was checked. As a rough test of energies, one molecule's ligand exchanges in r²SCAN+rVV10 released this share of a whole cycle's measured heat, which includes the film's condensation: 72% for Al₂O₃. These checks, and any counts of repeated searches, are from calculations in our DFT code, another code. On our DFT code's structures for 81 cases, VASP's barriers and energies differed from that code's by a mean 0.016 eV in r²SCAN+rVV10 (1.4% of their mean size), by 0.009 eV or less in HSE06-D3(BJ) and RPBE (under 1%), and by 0.031 eV in rev-vdW-DF2 (3%). In the 38 quickest of 64 cases that were repeated whole, r²SCAN+rVV10's values differed by a median 0.013 eV (1%). But three of those searches ended with another path or site, and had values up to fourfold, or 1.5 eV, apart. RPBE has no dispersion term, so can put a state that dispersion binds, as it does a large adsorbed molecule, far too high. The methods' agreement is therefore also counted without it."], "members": [{"member": "Et", "r²SCAN+rVV10": -1.19, "HSE06-D3(BJ)": -1.06, "rev-vdW-DF2": -1.13, "RPBE": -1.41}, {"member": "Me", "r²SCAN+rVV10": -1.19, "HSE06-D3(BJ)": -1.08, "rev-vdW-DF2": -1.13, "RPBE": -1.11}], "agreement": {"margin": 0.03, "all methods but RPBE": {"on_each_member's_sign": {"agree": 2, "disagree": 0}, "on_each_pair's_order": {"agree": 0, "disagree": 0, "too_close_to_tell": 1}}, "all methods": {"on_each_member's_sign": {"agree": 2, "disagree": 0}, "on_each_pair's_order": {"agree": 0, "disagree": 0, "too_close_to_tell": 1}}, "HSE06-D3(BJ) against r²SCAN+rVV10": {"on_each_member's_sign": {"agree": 2, "disagree": 0}, "on_each_pair's_order": {"agree": 0, "disagree": 0, "too_close_to_tell": 1}, "mean_difference": 0.12, "mean_absolute_difference_as_percent_of_the_mean_size": 10.1, "mean_absolute_difference_in_changes_between_members_as_percent_of_their_mean_size": null}, "rev-vdW-DF2 against r²SCAN+rVV10": {"on_each_member's_sign": {"agree": 2, "disagree": 0}, "on_each_pair's_order": {"agree": 0, "disagree": 0, "too_close_to_tell": 1}, "mean_difference": 0.06, "mean_absolute_difference_as_percent_of_the_mean_size": 5.0, "mean_absolute_difference_in_changes_between_members_as_percent_of_their_mean_size": null}, "RPBE against r²SCAN+rVV10": {"on_each_member's_sign": {"agree": 2, "disagree": 0}, "on_each_pair's_order": {"agree": 0, "disagree": 0, "too_close_to_tell": 1}, "mean_difference": -0.07, "mean_absolute_difference_as_percent_of_the_mean_size": 12.6, "mean_absolute_difference_in_changes_between_members_as_percent_of_their_mean_size": null}}}]}